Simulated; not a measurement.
{"formula": "MgSnGeO5", "space_group": "C2/c", "property": "electric field gradients and quadrupole couplings", "method": {"name": "r²SCAN", "program": "dft", "known_error": "In our tests on 74 crystals, 83 quadrupole couplings of various elements lay typically 10% from the measured ones, and within 25% four times in five, though small ones can be far off."}, "notes": ["The gradients are for atoms at rest. Vzz is the tensor's principal value of largest size. A coupling is the size of eQVzz/h, for the isotope's tabulated quadrupole moment Q (Stone, IAEA, INDC(NDS)-0833, 2021). A site's number counts its element's sites in the structure's order.", "Spin–orbit coupling is left out, which can move the gradients at and beside Sn. In our tests it moved some heavy elements' by next to nothing, and Bi's in Bi₂Se₃ by over half.", "The remaining notes are on the crystal's structure and ground state.", "The gap in r²SCAN is typically 20 to 30% too narrow, by our tests."], "caution": "Some of these results are doubtful; see the notes after them.", "structure": {"cell": {"a": 6.518, "b": 8.742, "c": 7.263, "beta": 113.24}, "sites": [["Mg", "4e", 0, 0.3329, 0.25], ["Sn", "4a", 0, 0, 0], ["Ge", "4e", 0, 0.6787, 0.25], ["O", "4e", 0, 0.1021, 0.25], ["O", "8f", 0.1407, 0.2026, 0.644], ["O", "8f", 0.1679, 0.4517, 0.9278]], "relaxed_in": "r²SCAN", "starting_structure": "a calculated one from the Alexandria database"}, "values": {"sites": {"Mg": {"Vzz_1e21_V_per_m2": 3.42, "asymmetry": 0.4, "Vzz_axis": "along c", "isotope": "25Mg", "quadrupole_coupling_size_MHz": 16.5, "highest_NQR_line_MHz": 4.8}, "Sn": {"Vzz_1e21_V_per_m2": -8.92, "asymmetry": 0.84}, "Ge": {"Vzz_1e21_V_per_m2": -3.87, "asymmetry": 0.4, "isotope": "73Ge", "quadrupole_coupling_size_MHz": 18.3, "highest_NQR_line_MHz": 3.02}, "O1": {"Vzz_1e21_V_per_m2": -9.47, "asymmetry": 0.91, "isotope": "17O", "quadrupole_coupling_size_MHz": 5.86, "highest_NQR_line_MHz": 1.57}, "O2": {"Vzz_1e21_V_per_m2": 8.36, "asymmetry": 0.77, "isotope": "17O", "quadrupole_coupling_size_MHz": 5.17, "highest_NQR_line_MHz": 1.42}, "O3": {"Vzz_1e21_V_per_m2": 8.21, "asymmetry": 0.62, "isotope": "17O", "quadrupole_coupling_size_MHz": 5.08, "highest_NQR_line_MHz": 1.43}}}, "ground_state": {"method": "r²SCAN", "program": "dft", "energy_above_hull_meV_per_atom": 105, "magnetic_order": "none"}, "notes_on_the_results": {"notes": ["Where the asymmetry is near 1, Vzz's sign and axis say little."]}, "run_times": {"this_property": ["r²SCAN single point with electric field gradients (16 atoms, 245 k-points): 7 s on 16 vCPUs (AMD EPYC)."]}}